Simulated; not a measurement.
{"formula": "Zr2Co12B7", "space_group": "P-6", "property": "orbital make-up of the electronic states", "method": {"name": "r²SCAN, with Löwdin's projections of the states", "program": "our DFT code", "known_error": "In our tests on 61 crystals, our DFT code and VASP agreed within 0.05 eV on a centre and 1 point on a share nine times in ten, but another choice of orbitals often changes a share by 10 to 60% of itself, and typically moves a centre by 0.1 eV, or by 0.3 for an early metal's d and 0.7 for a metal's p."}, "notes": ["Our DFT code projects the states on free atoms' orbitals, made orthogonal by Löwdin's method, and our own script averages over energy, so counts and shares are approximate.", "A shell's centre is the mean energy of the middle 80% of its filled states, over all its element's atoms, and its marks are the means around their 10% and 90% points. Its count includes its share of the bonds, so a formally empty shell has one too.", "Energies are from the Fermi level, and states are counted down to −12 eV, or −17 for Zr 4d and B 2p. A shell may have gaps between its marks, so its centre is a mean and needn't be a level. Weight in a distant band can pull a mark far out, and the centre too.", "Densities of states are of both spins, and are converged to about 5%, except beside narrow peaks and in dips. Those at the Fermi level are averaged over about 0.1 eV, so beside a steep edge they take in its tail.", "The rest of the states lies in shells that aren't named, such as most elements' outer s, or in no orbital, as between the atoms. Most metals' empty p shells aren't projected on, so their neighbours' counts and shares take in part of that weight.", "The remaining notes are on the crystal's structure and ground state.", "r²SCAN puts the magnetic metals Cr, Fe and Co too low in energy beside many of their compounds, so one that has been made can seem unstable, most of all where that element is among its competing phases.", "r²SCAN can give a metal moments that are too large, or that the real one lacks, and can choose the wrong order."], "caution": "The crystal's structure or ground state is in some doubt; see the notes after the results.", "structure": {"cell": {"a": 8.271, "c": 3.344}, "sites": [["Zr", "1a", 0, 0, 0], ["Zr", "1d", "1/3", "2/3", 0.5], ["Co", "3j", 0.0935, 0.3913, 0], ["Co", "3j", 0.3921, 0.2178, 0], ["Co", "3k", 0.0564, 0.7706, 0.5], ["Co", "3k", 0.5465, 0.1183, 0.5], ["B", "1e", "2/3", "1/3", 0], ["B", "3j", 0.0792, 0.6317, 0], ["B", "3k", 0.2696, 0.0499, 0.5]], "relaxed_in": "r²SCAN", "starting_structure": "a calculated one from the Alexandria database"}, "values": {"filled_shells": {"Zr 4d": {"electrons_per_atom": 3.0, "centre_eV": -3.15, "lower_mark_eV": -7.4, "upper_mark_eV": -0.7}, "Co 3d": {"electrons_per_atom": 7.8, "centre_eV": -2.14, "lower_mark_eV": -4.7, "upper_mark_eV": -0.5}, "B 2p": {"electrons_per_atom": 2.7, "centre_eV": -4.13, "lower_mark_eV": -6.4, "upper_mark_eV": -1.5}}, "states_at_the_fermi_level_per_eV_per_atom": 0.43, "mean_states_per_eV_per_atom_in_ranges_from_the_fermi_level": {"−1.5 to 0 eV": 1.31, "−0.3 to 0 eV": 0.77, "0 to 0.3 eV": 0.43, "0 to 1.5 eV": 0.56}, "shares_at_the_fermi_level_percent": {"Co 3d": 78, "B 2p": 10, "Zr 4d": 6, "the rest": 6}, "states_at_the_fermi_level_per_eV_per_atom_of_its_element": {"Zr 4d": 0.28, "Co 3d": 0.59, "B 2p": 0.12}}, "ground_state": {"method": "r²SCAN", "program": "our DFT code", "energy_above_hull_meV_per_atom": 89, "magnetic_order": "antiferromagnetic", "kind_of_order_is_decided_in_this_method": false}, "notes_on_the_results": {"notes": ["Within 1.5 eV of the Fermi level the density of states, per eV and atom and averaged over about 0.1 eV, is highest (1.73) at −1.10 eV. Within 1.5 eV of the Fermi level it is lowest (0.26) at +1.45 eV.", "The remaining notes are on the crystal's structure and ground state.", "The magnetic order is undecided, since the lowest states are too close to rank with confidence."]}, "run_times": {"this_property": ["Our DFT code, r²SCAN single point with density of states (42 atoms, 165 k-points, 800-point k-mesh for the density of states, spin-polarised): 54 min on 16 vCPUs (Intel Xeon)."]}}